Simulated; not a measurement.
{"formula": "Ca2Rh3PdSb4", "space_group": "P-4m2", "property": "electric field gradients and quadrupole couplings", "method": {"name": "r²SCAN", "program": "our DFT code", "known_error": "In our tests on 74 crystals, 83 quadrupole couplings of various elements lay typically 10% from the measured ones, and within 25% four times in five, though small ones can be far off."}, "notes": ["The gradients are for atoms at rest. Vzz is the tensor's principal value of largest size. A coupling is the size of eQVzz/h, for the isotope's tabulated quadrupole moment Q (Stone, IAEA, INDC(NDS)-0833, 2021). A site's number counts its element's sites in the structure's order.", "Spin–orbit coupling is left out, which can move the gradients at and beside Sb. In our tests it moved some heavy elements' by next to nothing, and Bi's in Bi₂Se₃ by over half.", "The gradient at Pd is what is left of large parts that cancel. In our repeats of gradients over 0.3 × 10²¹ V/m² that passed our other checks, our DFT code's and VASP's sizes differed by over a quarter at 3 of 36 sites of Pd and 12 of 55 of Pt."], "caution": "Some of these results are doubtful; see the notes after them.", "values": {"sites": {"Ca": {"Vzz_1e21_V_per_m2": 0.49, "asymmetry": 0.71, "isotope": "43Ca", "quadrupole_coupling_size_MHz": 0.482, "highest_NQR_line_MHz": 0.098}, "Rh1": {"Vzz_1e21_V_per_m2": -0.13, "asymmetry": 0.0}, "Rh2": {"Vzz_1e21_V_per_m2": -3.76, "asymmetry": 0.03}, "Pd": {"Vzz_1e21_V_per_m2": 3.41, "asymmetry": 0.0, "isotope": "105Pd", "quadrupole_coupling_size_MHz": 54.4, "highest_NQR_line_MHz": 16.3}, "Sb1": {"Vzz_1e21_V_per_m2": -15.5, "asymmetry": 0.0, "Vzz_axis": "along c", "isotope": "121Sb", "quadrupole_coupling_size_MHz": 203, "highest_NQR_line_MHz": 60.9}, "Sb2": {"Vzz_1e21_V_per_m2": -16.2, "asymmetry": 0.0, "Vzz_axis": "along c", "isotope": "121Sb", "quadrupole_coupling_size_MHz": 212, "highest_NQR_line_MHz": 63.6}, "Sb3": {"Vzz_1e21_V_per_m2": 4.0, "asymmetry": 0.08, "Vzz_axis": "at right angles to c", "isotope": "121Sb", "quadrupole_coupling_size_MHz": 52.6, "highest_NQR_line_MHz": 15.8}}}, "structure": {"cell": {"a": 4.557, "c": 10.412}, "sites": [["Ca", "2g", 0, 0.5, 0.246], ["Rh", "1a", 0, 0, 0], ["Rh", "2g", 0, 0.5, 0.6224], ["Pd", "1b", 0.5, 0.5, 0], ["Sb", "1c", 0.5, 0.5, 0.5], ["Sb", "1d", 0, 0, 0.5], ["Sb", "2g", 0, 0.5, 0.8696]], "relaxed_in": "r²SCAN", "starting_structure": "a calculated one from the Alexandria database"}, "ground_state": {"method": "r²SCAN", "program": "our DFT code", "energy_above_hull_meV_per_atom": 62, "magnetic_order": "none"}, "notes_on_the_results": {"notes": ["By Löwdin's projections, Sb1's p orbital along the axis of Vzz holds 1.30 electrons, and the two across it 1.05 each on average; Sb2's p orbital along the axis of Vzz holds 1.30 electrons, and the two across it 1.05 each on average; Sb3's p orbital along the axis of Vzz holds 1.21 electrons, and the two across it 1.17 each on average. These counts move charge from anions to cations, so they compare only between sites with like neighbours, and to about 0.03 electron. In our tests such counts followed large changes of a gradient, but not always those of about 10%.", "At Ca, Rh1, Rh2 and Pd, a coarser mesh of k-points may change the gradient by up to a quarter, or by 0.04 × 10²¹ V/m² where it is small."]}, "run_times": {"this_property": ["Our DFT code, r²SCAN single point with electric field gradients (10 atoms, 1,800 k-points): 24 s on 16 vCPUs (AMD EPYC).", "Our DFT code, r²SCAN single point with electric field gradients (10 atoms, 864 k-points): 34 s on 4 vCPUs (AMD EPYC).", "Our DFT code, r²SCAN single point (10 atoms, 432 k-points): 29 s on 4 vCPUs (AMD EPYC).", "Together these used 11 vCPU-minutes."]}}